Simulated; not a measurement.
{"formula": "Rb2Pt3US6", "space_group": "Fmmm", "property": "surface energy and band edges", "of": {"face": "(0 1 0)", "termination": "half a plane of Rb, with Rb at 0.92 Å beneath it as cut"}, "method": {"name": "r²SCAN on a slab, with HSE06 for the band edges that are marked so", "program": "dft", "known_error": "Magnets with a gap are untested, and on ten faces of other crystals ionisation energies were on average 0.8 eV too low in r²SCAN and 0.4 eV off in HSE06, and up to 1.7 and 1.1 too low."}, "notes": ["The slab was started in the crystal's magnetic order, and no other was tried at the face.", "Its f electrons can settle in other orbitals than the crystal's, which isn't checked directly. In our tests that moved a metal's surface energy by about 0.1 J/m², and made an oxide's far too high.", "The moments are sizes, for each element's outermost atoms, however deep those lie. Each is within a sphere whose radius is about 0.4 of its atom's shortest bond, so a change in that bond at the face changes the value by that alone.", "The cut leaves half of one plane on each side, and a face that ends in a whole plane can have very different values.", "The cut breaks 19.2 Rb–S (3.31 to 3.92 Å) bonds per nm², for the two new faces together.", "The slab's atoms weren't shaken in DFT, so any distortion that orders the orbitals at the face may have been missed. In our tests with a U on six faces whose ions have a choice of orbitals, shaking lowered two surface energies, by 12 and 23%.", "The slab is bare and stoichiometric. A learned potential (PET-OMat) chose its cut and starting positions, from which r²SCAN relaxed it, with its middle held. A reconstruction may have been missed.", "The remaining notes are on the crystal's structure and ground state.", "A partly filled 5f shell has several states in r²SCAN, and a calculation can end in one that is up to 0.1 eV per atom above the lowest, with another gap and another ranking of the magnetic orders.", "The ground state's moments on uranium are the spins alone, without the orbital moments that spin–orbit coupling brings. The real moments on uranium, and their order, may be quite different, or they may vanish.", "r²SCAN puts the filled 5f levels of uranium too high and the empty ones too low, so the real gap may be much wider than r²SCAN's.", "The ground state's two gaps alone don't show whether spin–orbit coupling has inverted the bands.", "With spin–orbit coupling a gap in r²SCAN is usually too narrow, unless the bands are inverted, so it needn't be nearer the real one than the gap without.", "r²SCAN can choose the wrong magnetic order, or give one to a crystal that really has none."], "caution": "Some of these results are doubtful; see the notes after them.", "values": {"surface_energy_J_per_m2": 0.18, "ionisation_energy_eV": 2.83, "electron_affinity_eV": 2.43, "ionisation_energy_hse06_eV": 3.92, "electron_affinity_hse06_eV": 1.78, "gap_at_face_eV": 0.4, "tensile_surface_stress_averaged_over_directions_N_per_m": -0.1, "outer_atoms_move_out_from_slab_middle_A": {"Rb": -0.18}, "moment_within_spheres_of_topmost_atoms_μB": {"U": 1.84}, "their_moment_within_spheres_in_the_crystal_μB": {"U": 1.84}}, "structure": {"cell": {"a": 9.819, "b": 14.603, "c": 17.011}, "sites": [["Rb", "8f", 0.25, 0.25, 0.25], ["Rb", "8h", 0, 0.1868, 0], ["Pt", "8g", 0.3265, 0, 0], ["Pt", "16n", 0.1633, 0, 0.1609], ["U", "8i", 0, 0, 0.3333], ["S", "16m", 0, 0.1092, 0.2001], ["S", "32p", 0.1943, 0.1098, 0.3997]], "relaxed_in": "r²SCAN", "starting_structure": "a measured one from the Crystallography Open Database", "slab": {"atoms": 72, "thickness_A": 21.9, "surface_cell": {"a": 9.82, "b": 9.82, "gamma": 120.0}}}, "ground_state": {"method": "r²SCAN", "program": "dft", "energy_above_hull_meV_per_atom": 0, "magnetic_order": "ferromagnetic", "kind_of_order_is_decided_in_this_method": false}, "notes_on_the_results": {"notes": ["The values leave out spin–orbit coupling, which takes the crystal's gap from 0.40 to 0.09 eV, and can move both band edges. If it inverts the bands, the real face may have states that cross the gap.", "The remaining notes are on the crystal's structure and ground state.", "The magnetic order is undecided, since the lowest states are too close to rank with confidence.", "The gap depends on the order: in r²SCAN and on the same k-points, another state, with opposed spins and no net moment, has a gap that is 0.06 eV wider."]}, "run_times": {"this_property": ["The learned potential PET-OMat, first guess at the structure, which DFT may not use (24 atoms): 13 s on 4 vCPUs (AMD EPYC).", "The learned potential PET-OMat, screening and relaxations of candidate slabs, 2 runs (at most 96 atoms): 2.0 min (1 face) and 7.6 min (13 faces) on 16 vCPUs (AMD EPYC).", "r²SCAN relaxation in a fixed cell, 4 runs (spin-polarised, cell with vacuum): from 98 s (48 atoms, 9 k-points, 5 steps) to 2.9 min (72 atoms, 6 k-points, 6 steps) on 16 vCPUs, summing to 8.5 min.", "r²SCAN single point, 8 runs (spin-polarised): from 26 s (24 atoms, 45 k-points) to 3.0 min (72 atoms, 9 k-points, cell with vacuum) on 16 vCPUs, summing to 11 min.", "r²SCAN single point with band energies, 4 runs (spin-polarised): from 22 s (24 atoms, 32 k-points, bands at 1 k-point) to 2.9 min (72 atoms, 9 k-points, bands at 12 k-points, cell with vacuum) on 16 vCPUs, summing to 6.6 min.", "HSE06 single point with band energies, 2 runs (24 atoms, 3×3×3 k-mesh, bands at 1 k-point, spin-polarised): 5.3 to 5.8 min each on 32 vCPUs.", "PBEsol+U single point, 2 runs (24 atoms, 4 k-points, spin-polarised): 20 to 47 s each on 4 vCPUs (AMD EPYC).", "PBEsol+U search for the lowest filling of the orbitals (24 atoms, 4 k-points, spin-polarised, light settings): 2.5 min on 4 vCPUs (AMD EPYC).", "HSE06 single point, 2 runs (48 atoms, 4 k-points, spin-polarised, cell with vacuum): 74 min to 2.9 h each on 32 vCPUs.", "Together these used 147 vCPU-hours.", "These runs were for 2 cuts of its faces together."]}}